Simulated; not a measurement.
{"material": "amorphous Ge₁₂Si₉S₇₉", "family": "selector and phase-change alloys", "design": {"base": "S", "second": "Si", "second_percent": 9, "third": "Ge", "third_percent": 12, "fourth": null, "fourth_percent": 0}, "nominal_atomic_percent": {"Ge": 12.0, "S": 79.0, "Si": 9.0}, "method": "One cell of this glass, which learned potentials quenched from the melt and DFT then relaxed. One cell's values scatter about the glass's. The melts were cooled under a load, which was chosen to bring six trial glasses near their measured densities. So fast a quench leaves more disorder than a real glass has, and the composition may really crystallise or unmix. VASP then calculated the cells in r²SCAN+rVV10 at one k-point, without spin. A cell counts as relaxed if no force is over 0.15 eV/Å. A learned potential proposes how the ions follow a strain or a field, and directions in which it slides are pinned. That can leave one cell's modulus a fifth too high. The moduli are Voigt's averages, an upper bound. Neighbours are counted within 0.4 Å of the sum of their covalent radii but not across four-membered rings, and their means are over the atoms. The mean bond length averages each kind of bond's median. The formation energy is from the elements' crystals and molecules, whose runs had their own cutoff and k-meshes, with no correction. The electrons' responses are plain r²SCAN's. The spectrum is of independent electrons on a finer mesh, with the empty bands raised by HSE06's shift. Tauc's line is fitted where α is 100,000 to 400,000 per cm. The index is at 1550 nm, from that spectrum alone. The index leaves out the defects' absorption, below the Tauc gap or under 0.25 eV in r²SCAN. A nearly gapless cell's index can be a fifth from the others'.", "check_against_measurements": {"summary": "Against measurements on chalcogenide films and glasses, this method's mean error, and its root-mean-square error in a change, were: density 3% low and 4% (32 cases, and 1 with no value); Young's modulus 14% low and 20% (32 cases); index 7% high and 11% (18 cases); dielectric constant κ 4% high and 24% (8 cases, and 2 with no value); Tauc gap 22% low and 29% (27 cases). Over amorphous materials of all sorts, they were 1% high and 2% for 50 bond lengths, and 1% high and 13% for 53 coordination numbers. Between like materials the Tauc gap did no better than predicting no change. There were too few cases to judge dielectric constant κ. No formation energy or thermal conductivity was compared.", "properties": {"density": {"bar": "met", "least_change_taken_as_resolved": "10%"}, "Young's modulus": {"bar": "missed, with an error in a change of 20%, against a bar of 13% and 44% for predicting no change", "least_change_taken_as_resolved": "22%"}, "refractive index": {"bar": "missed, with an error in a change of 11%, against a bar of 3.5% and 22% for predicting no change", "least_change_taken_as_resolved": "13%"}, "mean bond length": {"bar": "missed, with an error in a change of 2.7% among films, against a bar of 2% and 22% for predicting no change", "least_change_taken_as_resolved": "4%"}, "mean coordination number": {"bar": "missed, with an error in a change of 13% (15% among films), against a bar of 10% and 69% for predicting no change", "least_change_taken_as_resolved": "17%"}}, "failed": {"Tauc gap, between like materials": "an error in a change of 29%, against a bar of 9% and 24% for predicting no change"}}, "atoms_in_the_cell": {"Ge": 12, "S": 79, "Si": 9}, "density_g_per_cm3": 2.23, "youngs_modulus_gpa": 11.937, "mean_coordination": 2.42, "mean_bond_length_angstrom": 2.153, "formation_energy_ev_per_atom": -0.249, "static_dielectric_constant": 5.132, "refractive_index": 2.016, "bulk_modulus_gpa": 8.311, "shear_modulus_gpa": 4.734, "electronic_dielectric_constant": 4.186, "hse06_gap_between_levels_at_gamma_ev": 2.84, "failures": [], "structure_from_the_learned_potential": {"cubic_cell_side_angstrom": 13.984, "positions_angstrom": {"Ge": [[6.242, 0.55, 7.478], [8.803, 4.385, 4.145], [6.327, 5.333, 12.284], [13.955, 2.899, 6.849], [8.9, 11.296, 2.03], [2.442, 5.099, 7.565], [11.366, 10.671, 4.086], [3.175, 12.619, 2.687], [5.175, 11.155, 8.061], [9.617, 1.472, 10.564], [0.771, 5.357, 4.378], [8.711, 7.768, 10.821]], "S": [[4.496, 5.878, 8.08], [1.552, 8.198, 13.308], [9.833, 11.059, 9.766], [8.739, 2.243, 8.648], [13.118, 4.07, 5.148], [0.726, 4.277, 12.838], [1.494, 5.484, 9.554], [10.393, 1.754, 13.627], [10.192, 8.455, 12.351], [13.693, 6.815, 3.018], [3.718, 10.996, 4.149], [0.455, 12.451, 10.589], [8.407, 11.293, 5.728], [7.079, 1.182, 0.076], [11.478, 11.724, 12.5], [7.285, 8.123, 0.254], [4.032, 7.313, 1.378], [5.439, 12.725, 6.487], [12.681, 3.486, 8.568], [6.72, 3.984, 3.416], [5.37, 1.18, 9.441], [1.09, 3.025, 1.995], [10.364, 4.993, 2.662], [9.784, 7.78, 8.872], [11.383, 3.169, 2.456], [4.555, 13.047, 0.975], [8.004, 5.638, 10.842], [12.785, 9.354, 10.236], [3.779, 7.745, 3.369], [4.549, 2.576, 1.492], [7.045, 4.831, 0.352], [1.19, 11.442, 0.08], [11.486, 0.323, 10.107], [7.304, 5.175, 6.875], [13.209, 9.572, 4.705], [2.213, 11.249, 10.896], [8.483, 0.407, 7.721], [8.297, 11.487, 13.872], [4.187, 13.556, 9.919], [4.991, 10.253, 13.371], [2.198, 2.948, 7.007], [1.06, 12.309, 1.938], [1.181, 1.694, 10.864], [0.992, 0.433, 4.19], [2.284, 9.883, 9.425], [0.934, 13.901, 11.931], [6.608, 9.433, 7.736], [12.253, 5.944, 10.809], [12.442, 7.672, 4.382], [2.159, 6.803, 0.698], [10.326, 9.634, 2.409], [13.187, 0.777, 6.767], [9.718, 13.18, 2.973], [1.894, 3.182, 0.12], [4.729, 6.882, 12.116], [8.711, 6.036, 5.69], [12.853, 6.981, 7.754], [11.877, 2.862, 0.525], [10.321, 10.643, 6.078], [1.834, 6.524, 5.956], [11.719, 12.707, 3.198], [0.256, 9.603, 0.091], [6.562, 0.313, 3.489], [5.49, 11.978, 10.117], [0.751, 13.622, 6.114], [2.975, 10.762, 7.697], [6.84, 10.627, 2.663], [8.539, 13.736, 11.47], [5.43, 5.937, 6.24], [7.013, 9.207, 10.86], [2.295, 4.229, 3.215], [5.658, 2.248, 6.164], [2.561, 9.374, 3.62], [7.12, 9.683, 5.766], [13.694, 2.836, 11.746], [5.259, 3.405, 11.98], [3.014, 0.501, 3.958], [9.079, 2.338, 5.005], [9.699, 3.054, 12.139]], "Si": [[6.997, 2.18, 4.513], [6.765, 10.189, 0.588], [11.052, 10.079, 11.224], [5.996, 3.016, 13.952], [10.342, 12.729, 10.979], [5.976, 8.523, 12.6], [5.663, 0.774, 1.603], [13.392, 5.408, 9.097], [11.83, 7.591, 9.506]]}}, "structure_relaxed_by_dft": {"cubic_cell_side_angstrom": 13.966, "positions_angstrom": {"Ge": [[6.227, 0.55, 7.475], [8.757, 4.403, 4.103], [6.344, 5.312, 12.266], [13.911, 2.887, 6.831], [8.889, 11.309, 2.025], [2.433, 5.089, 7.554], [11.365, 10.653, 4.073], [3.214, 12.592, 2.706], [5.171, 11.13, 8.049], [9.572, 1.495, 10.504], [0.761, 5.337, 4.363], [8.69, 7.763, 10.798]], "S": [[4.473, 5.929, 8.067], [1.522, 8.163, 13.278], [9.799, 11.041, 9.738], [8.718, 2.261, 8.566], [13.065, 4.085, 5.141], [0.731, 4.24, 12.826], [1.494, 5.48, 9.553], [10.388, 1.713, 13.572], [10.155, 8.458, 12.34], [13.665, 6.801, 3.002], [3.721, 10.927, 4.152], [0.421, 12.381, 10.682], [8.359, 11.34, 5.648], [7.122, 1.186, 0.12], [11.428, 11.749, 12.471], [7.26, 8.127, 0.27], [3.976, 7.284, 1.371], [5.371, 12.729, 6.482], [12.653, 3.491, 8.566], [6.644, 4.006, 3.43], [5.436, 1.138, 9.484], [1.1, 2.935, 2.035], [10.362, 4.986, 2.64], [9.776, 7.771, 8.851], [11.347, 3.147, 2.433], [4.574, 13.023, 0.961], [8.028, 5.619, 10.822], [12.758, 9.361, 10.242], [3.658, 7.687, 3.361], [4.549, 2.557, 1.473], [7.085, 4.817, 0.344], [1.315, 11.413, 0.08], [11.446, 0.342, 10.074], [7.32, 5.195, 6.882], [13.187, 9.526, 4.741], [2.256, 11.255, 10.852], [8.474, 0.42, 7.659], [8.295, 11.488, 13.836], [4.197, 13.527, 9.92], [4.973, 10.239, 13.352], [2.176, 2.93, 6.993], [1.109, 12.323, 1.916], [1.085, 1.694, 10.783], [1.099, 0.45, 4.226], [2.361, 9.826, 9.448], [0.884, 13.878, 11.931], [6.674, 9.46, 7.739], [12.232, 5.947, 10.81], [12.413, 7.633, 4.393], [2.124, 6.742, 0.661], [10.253, 9.59, 2.456], [13.19, 0.744, 6.689], [9.737, 13.175, 2.999], [1.889, 3.166, 0.142], [4.727, 6.847, 12.122], [8.689, 6.045, 5.68], [12.851, 6.992, 7.757], [11.876, 2.797, 0.523], [10.297, 10.758, 6.046], [1.817, 6.513, 5.945], [11.736, 12.666, 3.121], [0.306, 9.612, 0.119], [6.512, 0.32, 3.518], [5.464, 11.908, 10.122], [0.893, 13.685, 6.204], [2.997, 10.631, 7.654], [6.817, 10.653, 2.651], [8.474, 13.732, 11.372], [5.442, 6.022, 6.261], [6.977, 9.186, 10.845], [2.282, 4.142, 3.242], [5.641, 2.28, 6.188], [2.506, 9.347, 3.609], [7.134, 9.705, 5.757], [13.648, 2.836, 11.714], [5.268, 3.383, 11.977], [3.11, 0.491, 3.98], [9.047, 2.361, 4.963], [9.662, 3.039, 12.134]], "Si": [[6.954, 2.202, 4.514], [6.756, 10.202, 0.575], [11.012, 10.086, 11.211], [6.019, 3.002, 13.947], [10.291, 12.729, 10.932], [5.96, 8.505, 12.597], [5.673, 0.765, 1.606], [13.372, 5.408, 9.096], [11.819, 7.594, 9.506]]}}, "run_times": ["melt and quench on a learned NEP in LAMMPS, and an anneal on PET-MAD-S 1.6, 6 runs (100 atoms): 1,146 to 1,218 s each on 4 vCPUs (AMD EPYC).", "r²SCAN+rVV10 relaxation in VASP, 6 runs (100 atoms): 342 to 924 s each on 16 vCPUs (AMD EPYC).", "r²SCAN response to a field in VASP, 4 runs (100 atoms): 739 to 1,937 s each on 16 vCPUs (AMD EPYC, Intel Xeon).", "r²SCAN+rVV10 force constants in VASP, 4 runs (100 atoms): 497 to 1,273 s each on 16 vCPUs (AMD EPYC).", "r²SCAN+rVV10 elastic constants in VASP, 6 runs (100 atoms): 724 to 1,589 s each on 16 vCPUs (AMD EPYC, Intel Xeon).", "HSE06 levels in VASP, 4 runs (100 atoms): 141 to 200 s each on 16 vCPUs (AMD EPYC, Intel Xeon).", "r²SCAN optical spectrum in VASP, 4 runs (100 atoms): 499 to 835 s each on 16 vCPUs (AMD EPYC)."]}